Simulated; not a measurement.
{"formula": "C17H12FN3OS2", "space_group": "P-1", "property": "band gap", "method": {"name": "HSE06, without phonons or spin–orbit coupling, but for the values that name the coupling", "program": "dft", "known_error": ""}, "notes": ["HSE06's band edges were sought on its k-mesh, at points where the ground state's bands lie at or near their edges, and where its own levels pointed to a narrower gap. So a place that symmetry doesn't fix is usually taken from those bands, and is only rough.", "Coordinates of k are in the reciprocal axes of the conventional cell."], "structure": {"cell": {"a": 6.292, "b": 10.696, "c": 11.154, "alpha": 98.54, "beta": 94.7, "gamma": 99.62}, "sites": [["C", "2i", 0.0099, 0.3631, 0.321], ["C", "2i", 0.0422, 0.2804, 0.5072], ["C", "2i", 0.1238, 0.3023, 0.3991], ["C", "2i", 0.1482, 0.6828, 0.4595], ["C", "2i", 0.1825, 0.5976, 0.6483], ["C", "2i", 0.2062, 0.8829, 0.237], ["C", "2i", 0.2244, 0.9805, 0.3366], ["C", "2i", 0.2596, 0.6209, 0.5379], ["C", "2i", 0.2957, 0.525, 0.7247], ["C", "2i", 0.3034, 0.2696, 0.0164], ["C", "2i", 0.362, 0.7555, 0.0709], ["C", "2i", 0.3767, 0.1714, 0.0864], ["C", "2i", 0.3891, 0.8584, 0.1817], ["C", "2i", 0.3913, 0.9682, 0.6742], ["C", "2i", 0.4137, 0.3902, 0.8574], ["C", "2i", 0.4259, 0.0551, 0.3812], ["C", "2i", 0.4092, 0.0665, 0.773], ["H", "2i", 0.0737, 0.3814, 0.2367], ["H", "2i", 0.05, 0.8227, 0.2033], ["H", "2i", 0.0817, 0.9965, 0.3807], ["H", "2i", 0.205, 0.6977, 0.3727], ["H", "2i", 0.2763, 0.2753, 0.3783], ["H", "2i", 0.2161, 0.6843, 0.0698], ["H", "2i", 0.2343, 0.9097, 0.6398], ["H", "2i", 0.2646, 0.0841, 0.8143], ["H", "2i", 0.2805, 0.0763, 0.0493], ["H", "2i", 0.3514, 0.1948, 0.182], ["H", "2i", 0.4034, 0.5862, 0.5107], ["H", "2i", 0.4419, 0.1292, 0.4606], ["O", "2i", 0.1328, 0.3087, 0.0238], ["N", "2i", 0.4439, 0.5786, 0.2172], ["N", "2i", 0.4504, 0.3085, 0.9386], ["N", "2i", 0.4874, 0.4981, 0.7072], ["S", "2i", 0.181, 0.4558, 0.8424], ["S", "2i", 0.3378, 0.8212, 0.9282], ["F", "2i", 0.1568, 0.2233, 0.5843]], "relaxed_in": "r²SCAN+rVV10", "starting_structure": "a measured one from the Crystallography Open Database"}, "values": {"band_gap_eV": 3.8, "gap_type": "indirect, but nearly direct", "valence_top_at": "zone-boundary point k = (0.5, 0, 0)", "conduction_bottom_at": "zone-boundary point k = (0.5, −0.5, 0)", "least_direct_gap_eV": 3.81, "least_direct_gap_at": "near k = (0.4, −0.47, 0.18)", "band_gap_with_spin_orbit_eV": 3.8}, "ground_state": {"method": "r²SCAN+rVV10", "program": "dft", "energy_above_hull_meV_per_atom": 278, "band_gap_eV": 2.97, "magnetic_order": "none"}, "notes_on_the_results": {"notes": ["Spin–orbit coupling doesn't change the gap in r²SCAN on this structure, and so is taken not to change HSE06's.", "The remaining notes are on the crystal's structure and ground state.", "Its volume ends 7% smaller than in the measured structure from which it began. The calculation leaves out thermal and zero-point expansion."]}, "run_times": {"this_property": ["HSE06 single point with band energies (72 atoms, 12 k-points, bands at 5 k-points): 60 s on 32 vCPUs (Intel Xeon).", "r²SCAN single point, 2 runs (72 atoms): 19 s (16 k-points) and 42 s (60 k-points) on 16 vCPUs (Intel Xeon).", "r²SCAN single point with band energies, 2 runs (72 atoms, 16 k-points): 38 s (bands at 68 k-points) and 74 s (bands at 81 k-points) on 16 vCPUs (Intel Xeon).", "r²SCAN+SOC single point with band energies (72 atoms, 16 k-points, with a search for the band edges over many further k-points): 47 s on 16 vCPUs (Intel Xeon).", "Together these used 91 vCPU-minutes.", "Of these, the runs added for a study of the band edges with spin–orbit coupling (methods run: r²SCAN, r²SCAN+SOC) used 59 vCPU-minutes.", "A calculation may also rest on runs that weren't added for it."]}}